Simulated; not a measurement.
{"formula": "CeVO4", "space_group": "I4_1/amd", "property": "band gap", "method": {"name": "HSE06, without phonons or spin–orbit coupling", "program": "dft", "known_error": "We have no test on such magnets, and in our tests on 44 magnetic insulators of 3d metals HSE06 missed the measured gap by 0.7 eV on average."}, "notes": ["The remaining notes are on the crystal's structure and ground state.", "r²SCAN+U can choose the wrong magnetic order, or give one to a crystal that really has none."], "caution": "The crystal's structure or ground state is in some doubt; see the notes after the results.", "structure": {"origin_choice": 2, "cell": {"a": 7.409, "c": 6.483}, "sites": [["Ce", "4a", 0, 0.75, 0.125], ["V", "4b", 0, 0.25, 0.375], ["O", "16h", 0, 0.0718, 0.2065]], "relaxed_in": "r²SCAN+U (U = 1 eV on Ce and 1 eV on V)", "starting_structure": "a measured one from the Crystallography Open Database"}, "values": {"band_gap_eV": 2.04, "gap_type": "direct", "valence_top_at": "Γ", "conduction_bottom_at": "Γ", "least_direct_gap_eV": 2.04, "sizes_of_the_largest_moments_within_atomic_spheres_μB": {"Ce": 0.95}}, "measured": ["Measured: band gap 1.8 eV (powder, diffuse reflectance)."], "ground_state": {"method": "r²SCAN+U", "program": "dft", "energy_above_hull_meV_per_atom": 0, "band_gap_eV": 0.55, "magnetic_order": "antiferromagnetic", "kind_of_order_is_decided_in_this_method": false}, "notes_on_the_results": {"notes": ["The remaining notes are on the crystal's structure and ground state.", "The magnetic order is undecided, since the lowest states are too close to rank with confidence.", "The gap depends on the order: in r²SCAN+U and on the same k-points, another state, with a net moment of 1.0 μB per formula unit, has a gap that is 0.06 eV narrower."]}, "run_times": {"this_property": ["HSE06 single point with band energies (12 atoms, 45 k-points, bands at 4 k-points, spin-polarised): 13 min on 16 vCPUs (AMD EPYC)."]}}